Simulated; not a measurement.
{"fragment": "NH2NH", "formula": "H3N2", "covered_by": "Cl*, 8 in the cell, or 7.8 a nm²", "face": "Ir(111)", "about": "Part of a network of reactions for the thermal atomic layer deposition of Ir on itself. The slab was cut from the crystal at rev-vdW-DF2's lattice (a = 3.859 Å), and is 11.1 Å thick, with its lowest 67% of atoms held. In rev-vdW-DF2's tests of this slab with Cl, CO and an adatom, a finer k-mesh than the energies' moved an energy of adsorption by up to 0.02 eV (1.0%), a wider cell (where the site was the same) by 0.05 eV (2.3%), and more held layers by 0.06 eV (2.9%), where the percentages are of those energies' mean size.", "method": "Plane-wave PAW DFT in our DFT code. rev-vdW-DF2 made the structures and vibrations, from starts that learned potentials proposed, and r²SCAN+rVV10, optB88-vdW and RPBE are single points on those structures. optB88-vdW is close kin to rev-vdW-DF2, so their agreement shows little. RPBE has no dispersion, so it binds large fragments too weakly, to the slab and to each other. A star marks what is adsorbed. Energies are electronic, with no zero-point energy unless they say so. PET-MAD ran with D3 dispersion. The slab is Ir96, with its lowest 64 atoms held, in a cell of 1.03 nm² by 27.5 Å, with a dipole correction. Its k-mesh is 2×2 shifted for structures and 3×3 shifted for energies, which are extrapolated from a Gaussian smearing of 0.2 eV. Each energy had a search for lower electronic states. rev-vdW-DF2's also tested for a magnet, and the other methods have spin only where it found one. In a bond or a structure the slab's atoms are marked (s) and the layer's (l), and z is from the slab's highest atom under the layer alone. Atoms count as bonded within 1.22 times the sum of their covalent radii plus 0.1 Å, and hollows of different stacking aren't told apart. Wavenumbers are with the slab held still, so by the reduced mass the stretch of a bond to one of its atoms is too low, by up to about half where that atom is much the lighter. The layer is held still too, so the stretch of a heavy atom's bond to one of its light atoms can be several times too low. The layer's copies are spectators, and whatever the equation names is added to them. Every structure has that same count, which stay whole on the slab but are arranged anew, and its energy is taken against the layer alone, as its own search arranged it, which needn't be the lowest way. What is added can squeeze the spectators into the rest of a small cell, which can cost more than on a wide face at this coverage. Only a metal atom that is added, bare or in a complex, may bond to spectators, and not if one of its ligands is their like. Any other bond to one counts as another species, and so as another step. Whether such a layer would form, or last at a process's temperature, isn't tested here.", "the_layer_alone_in_rev-vdW-DF2": {"copies_by_their_bonds": {"Cl to 1 Ir": 4, "Cl to 3 Ir": 4}}, "known_errors": ["Against 9 binding energies of H, O and small molecules on Ru, Rh and Ir, derived from measurements, the mean absolute error was 0.33 eV (29% of the mean size) in rev-vdW-DF2, 0.49 (43%) in r²SCAN+rVV10, 0.33 (29%) in optB88-vdW and 0.29 (25%) in RPBE. In rev-vdW-DF2, all of them were too strong. RPBE's error is mostly that of NH₃ and two alkanes, which it binds too weakly or not at all. In rev-vdW-DF2, 7 differences between them of over 0.2 eV (0.61 on average) were 25% off, and 100% had the right sign. So rev-vdW-DF2 missed our pass mark (0.2 eV and 25%, with differences under 50% off and 85% right in sign). Trends between faces are barely tested. No measured case had a halogen, a precursor or a large ligand, or was on Mo or a compound.", "That check is of clean faces. Among spectators only two values were checked, water's binding among O on Ru and CO's barrier to burning among O on Rh (with 0.44 of a layer, against the measured 0.5), and the mean absolute error was 0.18 eV (20% of the mean size) in rev-vdW-DF2, 0.33 (37%) in r²SCAN+rVV10, 0.18 (21%) in optB88-vdW and 0.27 (30%) in RPBE. These are too few for a pass.", "A lower arrangement may exist. A fragment that is no step's reactant has seldom had such a start.", "Of 161 random states and tops on covered faces, a search twice as long from another seed found one lower by over 0.1 eV for 29 (18%), by 1.12 eV at most, and only a higher one for 25. It found one for 1 of the 2 that had none.", "In 14 random cases with no spin in the narrower cells, VASP's r²SCAN+rVV10 gave the saddles' heights over their two ends within 0.008 eV of this program's on average (1.0% of their mean size), and 0.04 eV at worst."], "search": "The learned potential PET-MAD relaxed 72 starts, and then 32 changes to the lowest. Another learned potential relaxed the lowest again. DFT relaxed 5 of the proposed structures.", "reaction": "2 NH3(g) → NH2NH* + 1.5 H2(g)", "its_energy_eV": {"covered": {"rev-vdW-DF2": 0.66, "r²SCAN+rVV10": 0.73, "optB88-vdW": 0.66, "RPBE": 1.94, "range": "1.28 eV, 128% of their mean size (0.07 eV without RPBE)", "signs": "agree"}, "clean": {"rev-vdW-DF2": 0.34, "r²SCAN+rVV10": 0.27, "optB88-vdW": 0.41, "RPBE": 1.41}}, "rise_from_the_clean_face_eV": {"rev-vdW-DF2": 0.32, "r²SCAN+rVV10": 0.45, "optB88-vdW": 0.25, "RPBE": 0.53, "range": "0.28 eV, 72% of their mean size (0.20 eV without RPBE)", "signs": "agree"}, "in_rev-vdW-DF2": {"bonded": "N to 2 Ir; N to 1 Ir", "bonded_on_the_clean_face": "N to 2 Ir; N to 1 Ir", "bonds_to_the_slab_Å": {"N1–Ir(s)": [2.09, 2.11], "N3–Ir(s)": [2.1]}, "own_bonds_Å": {"N1–H2": 1.04, "N1–N3": 1.43, "N3–H4": 1.05, "N3–H5": 1.05}, "bader_charge_e": -0.0, "bader_charges_e": {"N1": -0.64, "H2": 0.44, "N3": -0.68, "H4": 0.44, "H5": 0.45}, "work_function_eV": {"the_layer_alone": 6.01, "with_it": 5.73}, "wavenumbers_cm-1": "295 325 420 465 576 795 860 963 1134 1241 1249 1509 2944 3018 3090", "to_the_nearest_spectators_Å": ["H5–Cl(l) 2.02", "H4–Cl(l) 2.03", "H2–Cl(l) 2.13"], "structure_Å": "N1 0.00 0.00 1.56; H2 -0.57 0.36 2.35; N3 1.21 -0.68 1.91; H4 1.86 -0.04 2.41; H5 1.00 -1.57 2.42; Ir(s) -0.93 -0.99 -0.03; Ir(s) 0.42 1.28 -0.06; Ir(s) 1.84 -1.03 -0.06; Cl(l) 0.34 -3.48 2.36; Cl(l) 3.19 1.50 2.36; Cl(l) -2.41 1.43 2.35"}, "run_times": ["a search for a fragment's layers with the learned potential PET-MAD (112 atoms): 2,053 s on 16 vCPUs (AMD EPYC).", "anneals by molecular dynamics, and relaxations with a learned potential, and not DFT (104 atoms): 101 s on one shared H100.", "relaxations with a learned potential, and not DFT, 2 runs (104 to 109 atoms): 1 s each on one shared H100.", "rev-vdW-DF2 relaxation of a slab in our DFT code, 10 runs (104 to 109 atoms): 65 to 304 s each on 16 vCPUs (AMD EPYC, Intel Xeon).", "rev-vdW-DF2 single point on a slab in our DFT code, with a search for lower electronic states, 3 runs (104 to 109 atoms): 75 to 791 s each on 16 vCPUs (AMD EPYC, Intel Xeon).", "a search for a fragment's poses with the learned potential PET-MAD (101 atoms): 131 s on 16 vCPUs (AMD EPYC).", "a search for a fragment's poses among spectators with the learned potential PET-MAD (109 atoms): 790 s on 16 vCPUs (Intel Xeon).", "r²SCAN+rVV10 single point on a slab in our DFT code, with a search for lower electronic states, 2 runs (104 to 109 atoms): 242 to 879 s each on 16 vCPUs (AMD EPYC, Intel Xeon).", "optB88-vdW single point on a slab in our DFT code, with a search for lower electronic states, 2 runs (104 to 109 atoms): 56 to 83 s each on 16 vCPUs (AMD EPYC).", "RPBE single point on a slab in our DFT code, with a search for lower electronic states, 2 runs (104 to 109 atoms): 55 to 60 s each on 16 vCPUs (AMD EPYC).", "rev-vdW-DF2 force constants of an adsorbate by finite differences in our DFT code (109 atoms): 2,472 s on 16 vCPUs (Intel Xeon)."]}